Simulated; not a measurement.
{"formula": "Mg2Cd3Se5", "space_group": "I-4m2", "property": "Pockels effect", "method": {"name": "r²SCAN perturbation theory for χ⁽²⁾, the Raman tensors and the Born charges, and r²SCAN+rVV10 finite displacements for the vibrations at Γ, in a clamped cell at 0 K and at low optical frequency", "program": "The DFT code, with our own scripts for combining those by Veithen, Gonze and Ghosez's formula", "known_error": "In our tests on ten bulk crystals with gaps over 1.5 eV in r²SCAN, a main entry was typically 16% from the measured one and 0.6 to 1.3 times it, but three or four times off against films of AlN and GaN, and other entries were rougher."}, "notes": ["r is in Voigt's notation, with x, y and z along a, b and c. Symmetry gives the entries that aren't listed, and all change sign in the inverted crystal.", "Each largest value is over all polarisations of the light and directions of the field. The field's sense, which isn't given, is the one that makes r positive, and its parts' signs follow that.", "A field E changes the refractive index n by −n³rE/2.", "The remaining notes are on the crystal's structure and ground state.", "The gap in r²SCAN+rVV10 is typically 20 to 30% too narrow, by our tests."], "caution": "Some of these results are doubtful; see the notes after them.", "structure": {"cell": {"a": 4.27, "c": 30.065}, "sites": [["Mg", "4e", 0, 0, 0.4008], ["Cd", "2a", 0, 0, 0], ["Cd", "4e", 0, 0, 0.1984], ["Se", "2c", 0, 0.5, 0.25], ["Se", "4f", 0, 0.5, 0.0519], ["Se", "4f", 0, 0.5, 0.6466]], "relaxed_in": "r²SCAN+rVV10", "starting_structure": "a calculated one, made by putting other elements into a structure from the Materials Project or the Crystallography Open Database and relaxing it with the learned potential PET-OMat"}, "values": {"largest_r_pm_per_V": 3.02, "largest_n3r_pm_per_V": 37.9, "largest_n3r_over_the_permittivity_along_the_field_pm_per_V": 4.54, "of_the_largest_r": {"light_polarised": "at θ = 53° from z and φ = 0° from x", "field": "at θ = 58° from z and φ = 0° from x", "electrons_part_pm_per_V": 2.39, "ions_part_pm_per_V": 0.62, "clamped_permittivity_along_the_field": 8.35, "vibrations_that_give_most": [{"frequency_cm-1": 60, "part_pm_per_V": 0.46, "kinetic_energy": "61% on Se, 21% on Cd and 18% on Mg"}, {"frequency_cm-1": 59, "part_pm_per_V": 0.12, "kinetic_energy": "67% on Se, 21% on Mg and 12% on Cd"}]}, "r_pm_per_V": {"r51": 2.67, "r13": 2.48}, "electrons_parts_pm_per_V": {"r51": 2.08, "r13": 2.06}, "ions_parts_pm_per_V": {"r51": 0.59, "r13": 0.43}, "refractive_indices_for_light_polarised": {"across c": 2.331, "along c": 2.315}}, "ground_state": {"method": "r²SCAN+rVV10", "program": "dft", "energy_above_hull_meV_per_atom": 12, "magnetic_order": "none"}, "notes_on_the_results": {"notes": ["The electrons' response keeps r²SCAN's own gap, which is about 1.8 eV on its k-mesh, though a mesh can miss the band edges. The cell is clamped, as above its acoustic resonances, so the part that a piezoelectric strain adds is left out.", "The product n³r is largest for about the same light and field as r.", "The ratio of n³r to the clamped permittivity along the field is largest for about the same light and field as r.", "The k-points, the basis and the real-space grids leave an error of up to about 13% of the largest entry of χ⁽²⁾ or of the Raman tensors. That is the program's own bound, whose part from the k-points was 2 to 25 times the true error in our tests."]}, "run_times": {"this_property": ["r²SCAN DFPT Raman tensors and χ⁽²⁾ with their ground state, 2 runs (10 atoms): 36 min (49 k-points, 128-point k-mesh for the field's response in a reduced basis) and 58 min (81 k-points, 400-point k-mesh for the field's response in a reduced basis) on 16 vCPUs (AMD EPYC).", "r²SCAN DFPT Raman tensors and χ⁽²⁾ with their ground state (10 atoms, 200 k-points, 896-point k-mesh for the field's response in a reduced basis): 2.5 h on 32 vCPUs (AMD EPYC).", "r²SCAN+rVV10 finite-difference Γ-point phonons with their ground state (10 atoms, 81 k-points): 5.5 min on 16 vCPUs (AMD EPYC).", "r²SCAN DFPT permittivity and Born charges with their ground state (10 atoms, 81 k-points, 400-point k-mesh for the field's response in a reduced basis): 5.5 min on 16 vCPUs (Intel Xeon).", "Together these used 109 vCPU-hours."]}}